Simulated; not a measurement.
{"formula": "Rb2NaP", "space_group": "P6_3/mmc", "property": "relaxed structure and formation energy", "method": {"name": "r²SCAN+rVV10", "program": "our DFT code"}, "notes": ["A learned potential took the relaxation's first steps, and DFT finished it. No distortion of lower symmetry was looked for, except any that an order of spins or orbitals brings, so the crystal may be unstable against one.", "The hull is built from a list of measured and predicted phases of these elements, in the same method. Most of those were relaxed by a learned potential and then loosely by DFT, which in a few left the potential's cell as it was.", "The formation energy is relative to bcc Rb, bcc Na and black P (measured enthalpies usually start from red P or else from white P, which lies higher).", "Our list of phases has no other structure of this formula, so none was compared."], "caution": "Some of these results are doubtful; see the notes after them.", "structure": {"cell": {"a": 5.275, "c": 10.976}, "sites": [["Rb", "4f", "1/3", "2/3", 0.5868], ["Na", "2b", 0, 0, 0.25], ["P", "2c", "1/3", "2/3", 0.25]], "relaxed_in": "r²SCAN+rVV10", "before_relaxation": {"source": "a calculated one, made by putting other elements into a structure from the Materials Project or the Crystallography Open Database and relaxing it with the learned potential PET-OMat", "space_group": "P6_3/mmc", "cell": {"a": 5.334, "c": 11.541}, "sites": [["Rb", "4f", "1/3", "2/3", 0.5921], ["Na", "2b", 0, 0, 0.25], ["P", "2c", "1/3", "2/3", 0.25]]}}, "values": {"formation_energy_eV_per_atom": -0.372, "energy_above_hull_meV_per_atom": 0, "cohesive_energy_eV_per_atom": 1.96, "band_gap_eV": 0.65, "gap_is_direct": true, "least_direct_gap_eV": 0.65, "density_g_per_cm3": 2.82, "volume_Å3_per_atom": 33.06, "magnetic_order": "none", "dimensions_of_bonding": 3, "is_polar": false, "nearest_neighbours_Å": {"Na–P": 3.05, "Rb–Na": 3.53}, "neighbours": {"Rb": "3 Na at 3.53 Å, 4 P (3 at 3.53 and 1 at 3.70 Å) and 4 Rb (1 at 3.58 and 3 at 3.59 Å)", "Na": "3 P at 3.05 Å and 6 Rb at 3.53 Å [NaP₃ trigonal plane]", "P": "3 Na at 3.05 Å and 8 Rb (6 at 3.53 and 2 at 3.70 Å)"}, "lowest_mixture_of_other_formulas": [{"formula": "Rb3P", "space_group": "P6_3/mmc", "share_of_atoms": 0.667, "formation_energy_eV_per_atom": -0.301, "structure_is_by_analogy": true}, {"formula": "Na3P", "space_group": "P6_3/mmc", "share_of_atoms": 0.333, "formation_energy_eV_per_atom": -0.464, "structure_is_from": "the Materials Project"}], "energy_above_that_mixture_meV_per_atom": -17}, "repeats": [{"of": "relaxation and ground state", "report": ["VASP relaxed Rb₂NaP again in r²SCAN+rVV10, from our DFT code's structure but with its own starting spins, with VASP's own PAW files and energies of the elements. Our DFT code's values are in brackets.", "It has space group P6_3/mmc, with a = 5.273 Å (5.275 Å), c = 10.988 Å (10.976 Å), and no atom shifted by more than 0.002 Å within the cell.", "Formation energy: −0.369 eV per atom (−0.372).", "Volume: 33.07 Å³ per atom (33.06).", "Gap: 0.65 eV (0.65)."], "run_times": {"this_calculation": ["The learned potential PET-OMat, finite-difference Hessian to precondition DFT's relaxation (8 atoms): 11 s on 4 vCPUs (AMD EPYC)."]}}], "notes_on_the_results": {"notes": ["With a gap as narrow as this crystal's, r²SCAN+rVV10 can put the wrong valley lowest, as it does in Ge.", "Through its 3 P, Na shares corners with 6 Na (Na–P–Na 120°). That count leaves out Rb.", "The relaxed crystal is itself among the listed phases, one from Alexandria.", "No moments survive from a start with parallel spins.", "The band gap is direct, at Γ.", "At its size, the gap in r²SCAN+rVV10 is typically 20 to 40% too narrow, by our tests, and can be under half the real one."], "on_the_method": {"known_error": "On compounds with a large volume per atom in our tests, it missed measured formation enthalpies by 0.06 eV per atom and volumes by 1.7% on average. Its competing phases and elements may have used any of our builds. Put on one zero, their energies agreed within 0.13 meV per atom in nine of ten, but about one magnetic run in fifty ended in another state."}}, "run_times": {"relaxation_and_ground_state": ["The learned potential PET-MAD, first guess at the structure, which DFT may not use (8 atoms): 13 s on 4 vCPUs (AMD EPYC).", "Our DFT code, r²SCAN+rVV10 single point, 2 runs (8 atoms): 8 s (50 k-points, spin-polarised) and 8 s (196 k-points) on 4 vCPUs (AMD EPYC).", "Our DFT code, r²SCAN+rVV10 relaxation (8 atoms, 108 k-points, 5 steps): 10 s on 4 vCPUs (AMD EPYC).", "Our DFT code, r²SCAN+rVV10 single point with band energies, 2 runs (8 atoms, 108 k-points): 6 s (bands at 3 k-points) and 13 s (bands at 60 k-points) on 4 vCPUs (AMD EPYC).", "Together these used 3.9 vCPU-minutes."]}}